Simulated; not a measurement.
{"formula": "Sc3Rh2Ir", "space_group": "P-3m1", "property": "optical response and colour of a metal", "method": {"name": "r²SCAN", "program": "dft", "known_error": "In our tests on 21 metals, its reflectance near 633 nm missed the measured one by 4 percentage points in the median, but by 19 to 28 in copper, TiN and AuAl₂, and in an earlier test by 38 in VN."}, "notes": ["The spectrum is that of independent particles, without local fields or spin–orbit coupling. The free electrons' damping isn't calculated, but taken as 0.1 eV. The transitions between bands are smeared by 0.1 eV, and their lifetimes, which would smooth peaks and dips, are left out.", "A reflectance is a flat surface's at normal incidence, and the colour is that of its mirror reflection in daylight. They and ε are means over polarisations. The film is free-standing and has that mean ε, and the sunlight is AM1.5G. The sphere is far smaller than the wavelength, and a value for a range is a mean over photon energy. The dip is the lowest clear local minimum from 390 to 750 nm, and its place is only rough.", "The lowest plasmon is taken as the first energy at which ε₁ rises through zero with an ε₂ under 2, or under 5 if that zero is sharp. The strongest peak of energy loss can lie far higher. Over 8 eV ε₁ often grazes zero, so the plasmon can be many eV wide, and another zero could have counted. Its energy hasn't been tested against measurement."], "values": {"unscreened_plasma_energy_of_free_electrons_eV": 4.07, "polarisation_of_plasmon_and_onset": "none, as they are those of the mean ε", "lowest_plasmon_eV": 11.21, "interband_onset_eV": null, "reflectance_percent": {"450 nm": 30, "550 nm": 47, "633 nm": 62, "650 nm": 64}, "permittivity_at_633_nm": {"ε1": -7.5, "ε2": 10}, "dip_in_reflectance": {"wavelength_nm": 420, "reflectance_percent": 28}, "interband_ε2": {"0.5 eV": 103, "0.75 eV": 79, "1 eV": 43, "1.25 eV": 27, "1.5 eV": 20, "2 eV": 9.5, "3 eV": 6.4, "5 eV": 16}, "plasmonic_quality_−ε1/ε2_at_633_nm": 0.73, "colour_CIELAB": {"L*": 75, "a*": 8, "b*": 21, "C*": 23}, "sunlight_absorbed_by_an_opaque_piece_percent": 39, "daylight_through_a_10_nm_film_percent": 46, "width_of_hyperbolic_range_eV": 0.0, "absorption_of_a_small_sphere_in_water_um2_per_um3": {"400 to 700 nm": 23, "700 to 1350 nm": 4.7}, "mean_interband_ε2_from_800_to_2500_nm": 52}, "structure": {"cell": {"a": 4.543, "c": 11.112}, "sites": [["Sc", "2c", 0, 0, 0.2496], ["Sc", "2d", "1/3", "2/3", 0.0834], ["Sc", "2d", "1/3", "2/3", 0.5837], ["Rh", "1a", 0, 0, 0], ["Rh", "1b", 0, 0, 0.5], ["Rh", "2d", "1/3", "2/3", 0.3342], ["Ir", "2d", "1/3", "2/3", 0.8331]], "relaxed_in": "r²SCAN", "starting_structure": "a calculated one from the Alexandria database"}, "ground_state": {"method": "r²SCAN", "program": "dft", "energy_above_hull_meV_per_atom": 1, "magnetic_order": "none"}, "notes_on_the_results": {"notes": ["The free electrons' plasma energy is 4.07 eV (4.1 across c and 4.0 along c). The mean ε₁ first rises through zero at 2.44 eV, but with an ε₂ of 6.6 that is too damped to count as a plasmon. The lowest zero that is sharp, or has little loss, is the plasmon at 11.21 eV.", "Up to 8 eV, the mean ε₂ of the transitions between bands has a local peak of 24 at 4.5 eV. It is already over 1 at 0.3 eV, the lowest energy that is looked at, so no onset is given. A clear window, in which it stays under 1 just above the plasmon, is looked for only where the plasmon lies under 5 eV.", "Between 0.5 and 5 eV, a small sphere of it in water absorbs with its most prominent peak at 2.35 eV, where its cross-section for each volume is 33 μm² per μm³ and ε is −1.4 + 7.0i. The sphere's plasmon needs ε₁ near −3.5 and a small ε₂."]}, "run_times": {"this_property": ["r²SCAN single point with independent-particle optics (12 atoms, 400 k-points, 206 bands, k·p interpolation between the k-points): 3.3 min on 4 vCPUs (AMD EPYC)."]}}